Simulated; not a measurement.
{"formula": "FeNi2Ga3", "space_group": "P4/mmm", "property": "magnetocrystalline anisotropy and orbital moments", "method": {"name": "r²SCAN with spin–orbit coupling, in the projected form, by second variation, summed by tetrahedra", "program": "dft", "known_error": "On 20 ferromagnetic metals in our tests, given their measured structures and orders, it had the measured easy direction for 16 and the anisotropy constant within a factor of two for 10, but another order can reverse its sign. r²SCAN has no unique form for spins that can tilt. On 60 random magnets with small cells, in the DFT code but with smearing, older PAW data and coarser k-meshes, the spin–orbit part in its multicollinear form, which we trust less, differed from the projected form's by a median of 21%, and had the other sign for 6. In the projected form, second variation came within 10% of self-consistent runs for 56 of the 58 of those that had both."}, "notes": ["In the calculated order, spins are opposed in half of the Fe–Fe pairs at 2.83 Å and in all at 4.00 Å. The real crystal's pattern can be another.", "The anisotropy is for 0 K, and includes the dipolar energy. We haven't tested the orbital moments against measurements.", "The remaining notes are on the crystal's structure and ground state.", "r²SCAN puts the magnetic metals Cr, Fe and Co too low in energy beside many of their compounds, so one that has been made can seem unstable, most of all where that element is among its competing phases.", "r²SCAN can give a metal moments that are too large, or that the real one lacks, and can choose the wrong order."], "caution": "The crystal's structure or ground state is in some doubt; see the notes after the results.", "values": {"anisotropy_constant_MJ_per_m3": 0.03, "anisotropy_energy_meV_per_magnetic_atom": 0.014, "easy_axis": "c", "hard_axis": "a", "direction_is_clear_of_the_k_point_error": true, "orbital_moments_μB": {"spins along c": {"Fe": 0.057}, "spins along b": {"Fe": 0.063}}}, "structure": {"cell": {"a": 2.825, "c": 9.237}, "sites": [["Fe", "1a", 0, 0, 0], ["Ni", "2g", 0, 0, 0.3392], ["Ga", "1d", 0.5, 0.5, 0.5], ["Ga", "2h", 0.5, 0.5, 0.1783]], "relaxed_in": "r²SCAN", "starting_structure": "a calculated one from the Alexandria database"}, "ground_state": {"method": "r²SCAN", "program": "dft", "energy_above_hull_meV_per_atom": 112, "magnetic_order": "antiferromagnetic", "kind_of_order_is_decided_in_this_method": false}, "notes_on_the_results": {"notes": ["Spin–orbit coupling is added to the collinear state by second variation. In r²SCAN the spin moments within atomic spheres are Fe ±2.59, Ni ±0.04 μB.", "The easiest direction is c. Spins along b cost 0.0137 meV per magnetic atom more, and along a, the hardest, 0.0897. The barrier between the first two is K = 0.0297 MJ/m³, to within about 0.0047 from the k-points and how they are summed. The order has less symmetry than the crystal, and this is for the domain whose spins are reversed by the shortest step along b and kept by that along a.", "In meV per magnetic atom, the energy along b less that along c is made of −0.027 from spin–orbit coupling in second variation with smearing, −0.004 from removing the smearing and +0.045 from the dipolar fields between the atoms (without a sample's shape). Half the change in each element's spin–orbit energy is Fe −0.048, Ni +0.036, Ga −0.013. That splits what two elements cause together equally between them, and would add up to the first part if second order were exact.", "Orbital moments are means over a site's atoms, projected on orthogonalised (Löwdin) atomic orbitals, in second variation, and positive where parallel to the atom's spin.", "The dipolar part is summed over the spin density of the run without spin–orbit coupling. It leaves out each atom's field on itself, taking an atom to be all the points that lie nearest to it. With touching spheres as the atoms, it would be +0.044 meV per magnetic atom, in place of +0.045.", "In its projected form, r²SCAN sees the spin density only along the direction that is being tested, so a tilt of the spins away from that direction has no exchange field.", "The finest k-mesh has 2,048 points. The directions' energies are summed on it by tetrahedra, which have no smearing but converge more slowly with the k-mesh. The density, the spin and orbital moments and the elements' shares have a Gaussian smearing of 0.1 eV. The PAW data and the cutoff, of 561 eV, are the defaults of the DFT code.", "The remaining notes are on the crystal's structure and ground state.", "The magnetic order is undecided, since the lowest states are too close to rank with confidence.", "In its magnetic order, a distortion strains the crystal by up to 3.0%, which is averaged out in the structure that is given."]}, "run_times": {"this_property": ["r²SCAN single point (12 atoms, 256 k-points, spin-polarised): 17 s on 8 vCPUs (Intel Xeon).", "NumPy and SciPy, dipolar sum over the spin density: 5 s on 8 vCPUs (Intel Xeon).", "r²SCAN single point with force-theorem magnetic anisotropy, continued from the converged state, 2 runs (12 atoms, 256 k-points, spin-polarised): 54 s and 3.8 min (2,048-point k-mesh for the non-self-consistent bands) on 8 vCPUs (Intel Xeon).", "Together these used 41 vCPU-minutes."]}}